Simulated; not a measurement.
{"formula": "Mg2NiRuGe2", "space_group": "Ibam", "property": "plasma frequency and Fermi velocity", "method": {"name": "r²SCAN", "program": "The DFT code and BoltzTraP2 26.3.1", "known_error": "In our tests on 28 metals, its plasma frequencies missed the measured ones by 13% in the median and were mostly too high, most of all in the magnets Fe and FeSn, at 1.7 and 2.6 times the measured."}, "notes": ["BoltzTraP2 interpolated the bands from 485 irreducible k-points. The sums over the Fermi surface are at 300 K, without spin–orbit coupling. The plasma frequency is Drude's, unscreened. All electrons are taken to have one mean free path λ, which isn't calculated. Correlations that make electrons heavier are left out."], "values": {"plasma_frequency_eV": 3.22, "rms_fermi_velocity_1e5_m_per_s": 4.12, "resistivity_times_mean_free_path_1e-16_ohm_m2": 20.4, "lowest_plasma_frequency_eV": 2.61, "highest_plasma_frequency_eV": 4.03, "resistivity_times_mean_free_path_along_best_axis_1e-16_ohm_m2": 13.5, "resistivity_times_mean_free_path_along_worst_axis_1e-16_ohm_m2": 28.6}, "structure": {"cell": {"a": 5.604, "b": 12.036, "c": 5.847}, "sites": [["Mg", "8j", 0.247, 0.1573, 0], ["Ni", "4a", 0, 0, 0.25], ["Ru", "4b", 0.5, 0, 0.25], ["Ge", "8j", 0.2467, 0.886, 0]], "relaxed_in": "r²SCAN", "starting_structure": "a calculated one from the Alexandria database"}, "ground_state": {"method": "r²SCAN", "program": "dft", "energy_above_hull_meV_per_atom": 8, "magnetic_order": "none"}, "notes_on_the_results": {"notes": ["The plasma frequency is 4.03 eV along c, 2.85 along a and 2.61 along b, with a root mean square of 3.22. On their own k-mesh, these sums have 0.38 states per eV and atom at the Fermi level.", "The resistivity times λ is 13.5 × 10⁻¹⁶ Ω m² along c, 26.3 along a and 28.6 along b, with a harmonic mean of 20.4."]}, "run_times": {"this_property": ["r²SCAN single point with band energies, 5 runs (12 atoms, 245 k-points): from 11 s (bands at 77 k-points) to 28 s (bands at 485 k-points) on 16 vCPUs (AMD EPYC), summing to 1.7 min.", "BoltzTraP2, band interpolation and Boltzmann transport, 3 runs (12 atoms, 5 bands): from 4 s (77 irreducible k-points) to 6 s (485 irreducible k-points) on 4 vCPUs (AMD EPYC), summing to 15 s.", "Together these used 29 vCPU-minutes."]}}